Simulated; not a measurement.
{"formula": "Na2SrBe2F8", "space_group": "R-3m", "property": "refractive index and optical absorption", "method": {"name": "r²SCAN by independent particles, moved to HSE06's gap, without excitons, local fields, phonons or spin–orbit coupling", "program": "dft", "known_error": "In our tests on 54 crystals with direct gaps over 1.2 eV, it missed the refractive index measured below the gap by 3% on average, while Abbe numbers were about a quarter too high, and absorption near the edge was often only half the measured."}, "notes": ["The onsets rest on HSE06's gap, which is too narrow in such halides, and leave out excitons, which lower a real edge and so take back part of that error. In our tests on five, that gap lay from 1.5 eV under the measured edge of absorption to 0.3 above it.", "The remaining notes are on the crystal's structure and ground state.", "The gap of a halide in r²SCAN is typically 25 to 35% too narrow, by our tests."], "values": {"refractive_index_at_long_wavelengths": 1.39, "electronic_permittivity": 1.95, "refractive_index_at_589_nm": 1.4, "birefringence_at_long_wavelengths": 0.006, "birefringence_at_589_nm": 0.007, "abbe_number": 130, "onset_of_direct_absorption_at_1_per_μm_eV": 9.71, "onset_above_band_gap_eV": 0.23, "onset_of_direct_absorption_at_10_per_μm_eV": 10.16, "direct_absorption_at_589_nm_per_μm": 0, "efficiency_of_an_ideal_solar_cell_0.5_μm_thick_by_direct_absorption_percent": 0.0}, "structure": {"cell": {"a": 5.229, "c": 18.744}, "sites": [["Na", "6c", 0, 0, 0.2], ["Sr", "3a", 0, 0, 0], ["Be", "6c", 0, 0, 0.4083], ["F", "6c", 0, 0, 0.3247], ["F", "18h", 0.1609, 0.8391, 0.5652]], "relaxed_in": "r²SCAN", "starting_structure": "a calculated one, made by putting other elements into a structure from the Materials Project or the Crystallography Open Database and relaxing it with the learned potential PET-OMat"}, "ground_state": {"method": "r²SCAN", "program": "dft", "energy_above_hull_meV_per_atom": 16, "magnetic_order": "none"}, "notes_on_the_results": {"notes": ["Every transition is moved up by 1.34 eV, which makes the least direct gap 9.47 eV, as in HSE06. That is also its band gap.", "The transition across r²SCAN's least direct gap, at Γ, is forbidden or nearly so: its Kane energy 2|p|²/m is under 0.01 eV. The first transition at that point whose mean Kane energy is 1 eV or more lies 0.23 eV higher.", "The polarisations' onsets lie close together: their spread, from where one reaches 1 per μm to where all do, is 0.07 eV.", "Up to 16 eV, the mean ε₂, smoothed by 0.1 eV, has peaks of 1.3 at 12.8 eV, 2.1 at 14.0 eV and 1.6 at 14.8 eV."]}, "run_times": {"this_property": ["HSE06 single point with band energies (13 atoms, 36 k-points, bands at 3 k-points): 7 s on 16 vCPUs (AMD EPYC).", "r²SCAN single point with independent-particle optics (13 atoms, 128 k-points, 91 bands, k·p interpolation between the k-points): 52 s on 4 vCPUs (Intel Xeon).", "r²SCAN single point with independent-particle optics (13 atoms, 128 k-points, 1 k-point for the optics, 34 empty bands): 13 s on 4 vCPUs (Intel Xeon).", "Together these used 6.2 vCPU-minutes."]}}